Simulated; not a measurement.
{"formula": "BaPt4Ge12", "space_group": "Im-3", "property": "surface energy and work function", "of": {"face": "(1 0 0)", "terminations": ["3 Ge (out of 4 Ge), with 4 Pt at 0.88 Å beneath it as cut", "Ge (out of 4 Ge), with BaGe4 at 1.25 Å, 4 Ge at 2.54 Å and 4 Pt at 3.43 Å beneath it as cut"]}, "method": {"name": "r²SCAN on a slab", "program": "dft", "known_error": "In our r²SCAN tests, work functions were 0.2 eV too low on average and up to 0.7 (37 faces of 16 crystals), and five elements' mean surface energies within 21% of measurement; compounds' are untested."}, "notes": ["The surface stress is rough: in our test on one face of a metal, it went from 0.8 to 1.9 N/m with the mesh and the thickness.", "The cut shares one plane's atoms unevenly between the two sides, and a face that ends in a whole plane can have very different values.", "The slab's two sides differ, so its energy and stress are their means, and any pair of numbers is in the order of the terminations.", "The slab is bare and stoichiometric. A learned potential (PET-OMat) chose its cut and starting positions, from which r²SCAN relaxed it, with its middle held. A reconstruction may have been missed, and no other thickness was tried.", "The values leave out spin–orbit coupling."], "caution": "Some of these results are doubtful; see the notes after them.", "values": {"mean_surface_energy_J_per_m2": 0.94, "work_function_eV": [4.53, 3.9], "mean_tensile_surface_stress_averaged_over_directions_N_per_m": -0.2, "outer_atoms_move_out_from_slab_middle_A": [{"Ge": {"least": -0.2, "greatest": -0.05}}, {"Ge": -0.19}]}, "structure": {"cell": {"a": 8.717}, "sites": [["Ba", "2a", 0, 0, 0], ["Pt", "8c", 0.25, 0.25, 0.25], ["Ge", "24g", 0, 0.1518, 0.3566]], "relaxed_in": "r²SCAN", "starting_structure": "a calculated one from the Materials Project", "slab": {"atoms": 51, "thickness_A": 13.1, "surface_cell": {"a": 8.72, "b": 8.72, "gamma": 90.0}}}, "ground_state": {"method": "r²SCAN", "program": "dft", "energy_above_hull_meV_per_atom": 11, "magnetic_order": "none"}, "notes_on_the_results": {"notes": ["Relaxing forms new Ge–Ge bonds of 2.60 Å in place of severed ones.", "It moves Ge atoms by up to 1.3 Å, so the values are of a face that has rearranged, and may no longer end as it was cut.", "The cut breaks 7.9 Pt–Ge (2.52 Å), 6.6 Ba–Ge (3.38 Å) and 5.3 Ge–Ge (2.50 to 2.65 Å) bonds per nm², for the two new faces together.", "Another cut of this face gives 0.94 J/m², as the mean of its two sides.", "Another cut of this face gives 0.93 J/m²."]}, "run_times": {"this_property": ["The learned potential PET-OMat, first guess at the structure, which DFT may not use (17 atoms): 16 s on 4 vCPUs (Intel Xeon).", "The learned potential PET-OMat, screening and relaxations of candidate slabs, 3 runs (at most 112 atoms): from 90 s (1 face) to 3.9 min (7 faces) on 16 vCPUs, summing to 7.4 min.", "r²SCAN relaxation in a fixed cell, 7 runs (cell with vacuum): from 69 s (34 atoms, 25 k-points, 5 steps) to 8.2 min (68 atoms, 15 k-points, 8 steps) on 16 vCPUs (Intel Xeon), summing to 25 min.", "r²SCAN single point, 11 runs: from 77 s (17 atoms, 704 k-points) to 6.0 min (68 atoms, 32 k-points, cell with vacuum) on 16 vCPUs (Intel Xeon), summing to 32 min.", "Together these used 17 vCPU-hours.", "These runs were for 7 cuts of its faces together."]}}